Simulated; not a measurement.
{"formula": "K2MnNb6Cl18", "space_group": "R-3", "property": "band gap and magnetic moments under pressure", "method": {"name": "r²SCAN+U (U = 1.7 eV on Mn), from cells of slightly less and more volume with the shape and atoms relaxed, at 0 K", "program": "dft", "known_error": "In our tests of r²SCAN on nine mostly stiff crystals without moments, the gap's dE/d ln V was on average 1.0 eV from the measured one and its dE/dP 7 meV per GPa, though a soft crystal's error per GPa can be many times that, and those tests say nothing of a magnet's slopes."}, "notes": ["The remaining notes are on the crystal's structure and ground state.", "In our tests on five chlorides and bromides, the gap in r²SCAN with a U was up to 1.5 eV too narrow.", "r²SCAN+U can choose the wrong magnetic order, or give one to a crystal that really has none."], "caution": "Some of these results are doubtful; see the notes after them.", "values": {"gap_slope_with_pressure_meV_per_GPa": 1.9, "gap_slope_with_log_volume_eV": -0.05, "least_direct_gap_slope_with_log_volume_eV": -0.04, "log_moment_slope_with_log_volume": 0.0, "hydrostatic_bulk_modulus_GPa": 28.9}, "structure": {"cell": {"a": 9.226, "c": 25.384}, "sites": [["K", "6c", 0, 0, 0.2775], ["Mn", "3a", 0, 0, 0], ["Nb", "18f", 0.0426, 0.2007, 0.5469], ["Cl", "18f", 0.0293, 0.2436, 0.9413], ["Cl", "18f", 0.0496, 0.2355, 0.389], ["Cl", "18f", 0.0504, 0.2445, 0.1675]], "relaxed_in": "r²SCAN+U (U = 1.7 eV on Mn)", "starting_structure": "a calculated one from the Materials Project"}, "ground_state": {"method": "r²SCAN+U", "program": "dft", "energy_above_hull_meV_per_atom": 0, "band_gap_eV": 1.17, "magnetic_order": "ferromagnetic", "kind_of_order_is_decided_in_this_method": false}, "notes_on_the_results": {"notes": ["With 2% less and more volume (steps of 0.02 in ln V), and the shape and atoms relaxed, in the same magnetic order, the pressure changes by +0.63 and −0.53 GPa, which is a bulk modulus of 28.9 GPa. Each 1% of volume changes a by 0.38% and c by 0.24%.", "The r²SCAN+U gap changes by +1 meV when squeezed and by −1 meV when stretched, so dE/d ln V is −0.05 eV and dE/dP is 1.9 meV per GPa.", "The gap stays direct, so the least direct gap has nearly the same slope.", "The integral of the spin density's size, which is 0.19 μB per atom, changes by 0.00% when squeezed and by 0.00% when stretched, so d ln m/d ln V is 0.00. The net moment doesn't change.", "A slope of under 1 eV in the volume is within the method's error, so even its sign is unsure.", "The remaining notes are on the crystal's structure and ground state.", "The magnetic order is undecided, since the lowest states are too close to rank with confidence. The spins lie 9.2 Å or more apart and hardly couple, so they would be paramagnetic at all but the lowest temperatures."]}, "run_times": {"this_property": ["r²SCAN+U relaxation in a fixed cell, 5 runs (27 atoms, 4×4×4 k-mesh, spin-polarised): from 36 s (3 steps) to 59 s (4 steps) on 16 vCPUs (AMD EPYC), summing to 3.8 min.", "r²SCAN+U single point with band energies, 3 runs (27 atoms, 4×4×4 k-mesh, bands at 30 k-points, spin-polarised): 29 to 37 s each on 16 vCPUs (AMD EPYC), summing to 99 s.", "Together these used 87 vCPU-minutes."]}}